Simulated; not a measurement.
{"film": "Pt", "face": "Pt(111)", "precursor": "Pt(CH3)3Cp", "co_reactants": ["O2", "CH3OH"], "abbreviations": {"CpH": "cyclopentadiene, C5H6", "Cp": "cyclopentadienyl, C5H5"}, "about": "A calculated cycle of thermal atomic layer deposition (ALD), in growth on one face of the film itself, so it says nothing of nucleation on another material. Its values are calculated, and use a measurement only where they say so. The precursor and the process may never have been tried, and volatility wasn't calculated. * marks an adsorbed species, (g) a gas and (s) a solid. Formulas show which atoms are joined, and no multiple bonds.", "caveat": "In rev-vdW-DF2's tests of this slab with Cl, CO and an adatom, a finer k-mesh than the energies' moved an energy of adsorption by up to 0.02 eV (1.5%), a wider cell (where the site was the same) by 0.03 eV (1.7%), and more held layers by 0.04 eV (2.7%), where the percentages are of those energies' mean size.", "series": ["Thermal ALD on Pt(111) with O2 and then CH3OH, in which the metal's precursor changes", "Thermal ALD on Pt(111) from Pt(CH3)3Cp, in which the co-reactant changes", "Thermal ALD from Pt(CH3)3Cp and O2 and then CH3OH, in which the film or its face changes"], "conditions": "Pt(CH3)3Cp at 10 Pa for 2 s, then O2 at 100 Pa for 10 s, then CH3OH at 100 Pa for 10 s, each followed by 5 s in vacuum.", "method": {"slab": "The slab was cut from the crystal at rev-vdW-DF2's lattice (a = 3.954 Å), and is 6.8 Å thick, with its lowest 50% of atoms held.", "dft": "Plane-wave PAW DFT in our DFT code. Each adsorbed fragment and each step was calculated alone on a slab about 11 to 14 Å wide. Learned potentials proposed poses and paths, and rev-vdW-DF2 gave the structures and the adsorbates' harmonic vibrations. r²SCAN+rVV10, optB88-vdW and RPBE are single points on those. optB88-vdW is close kin to rev-vdW-DF2, so their agreement shows little. RPBE has no dispersion, and can leave a molecule unbound on those structures, which acts as a false barrier to its landing, so its kinetics means little for bulky precursors.", "network": "The steps were listed by rule: the loss of each ligand, the scissions of small fragments, chosen transfers of H and of ligands, and the ways to volatile products. A step outside that list may be faster. A metal complex or silane that any of our cycles doses is taken only in the pose in which it lands, even where a step makes it on the face. Some have a form that is lower by 0.2 to about 2 eV, so such a step can be far too slow. A larger ligand breaks down only by the one or two routes that a rough search with the learned potential PET-MAD found easiest, and takes H in one order. That choice matters: for one Ru precursor, adding other cycles' carbon fragments cut the growth 7 to 600 times, and the precursor's own deposition thousands of times.", "rates": "Harmonic transition-state theory, on the adsorbates' own modes less a saddle's lowest, with those under 50 cm⁻¹ raised to that, and ideal gases with their full entropy. There's no tunnelling, and equivalent paths count once. Diffusion and a molecule's landing in its adsorbed state are assumed to have no barrier. An atom joins or leaves a solid, with no barrier, as a bare adatom. On a flat face a lone one usually lies well above the solid, so the last ligand may leave more easily at a real step or island. A metal atom can also do so with one of the face's O, as at a kink, and in a further run with one halogen. Either can give etching, which may or may not be real. Where DFT's layers of a compound film's own elements, or of Al or Zn, gather into islands, atoms also pass straight between those and the solids, which can speed etching as well as growth, though a step's values are a lone adatom's. Other atoms first have to leave theirs.", "simulation": "Our own mean-field rate equations, with 15 sites a nm² and nothing fitted to measurements, ran from the clean face for up to 100 cycles. Residues can go on building up for thousands, so even a growth that isn't marked as still changing may later fall, or stop. By-products never return, one with a metal, Si or B but no C or H leaves no faster than its vapour pressure in that functional allows (where it isn't also a reactant, and the calculated solids and 100 Pa of O2 can make it up; RPBE's is often many powers of ten above the others', and can give false etching), and the face keeps its structure. In a cycle, residues stay on top and block the face, and a solid that their chemical potentials favour is only noted. The precursor was also run by itself, on the steps that all its cycles on this face share, and once more with its metal's carbides, nitrides, oxides and phosphides free to grow and one atomic layer of the film within reach. Any carbon of its own can also become graphite, with no barrier, in a third such run, and in no other. In those three its own O, and its N except on a nitride, are crowded as its other fragments are. No other solid has a surface of its own, so the model can miss the growth of an oxide that ends a real window. The cycles ended sooner only where they repeated exactly, or were very slow to integrate. Any others are marked as still changing if their deposit varied by over 5% plus 0.005 atoms a nm² in the last 30, unless they swing. A swing's mean can depend on the time steps. Bare foreign adatoms that are under 1e-20 a site name no solid, unless the face also holds islands of them, or bare carbon chains.", "crowding": "A fragment's binding weakens as in DFT's layers of it, or of one with the same two or more atoms other than H, and steeply beyond the densest, which a small cell can make too sharp for a large ligand. Any other, and NH3, is raised by the layer's spreading pressure times its van der Waals footprint, and if it's volatile by at most its binding. Any attraction in DFT's layers is left out, unless single atoms gather into islands. A gas with a calculated vapour pressure counts as volatile above 1e-4 Pa, a sharp switch that can itself start or stop the growth. Only this cycle's own layers lend their curves, so another cycle on this face may crowd the same fragment differently. A molecule that may lie on top of the layer takes almost no room, so one that evaporates slowly can pile up past a layer. A metal complex's saddle is raised as its reactants are, and any other by the mean of its two sides. There are no hydrogen bonds between unlike species, so NH3 and H2O are hindered too much. In 5678 of our rev-vdW-DF2 calculations of a fragment or a saddle in a layer of another, made after this rule was chosen, the mean rise was 0.52 eV, and 0.80 eV by this rule, whose mean error was 0.50 eV (77% of the rises' mean size). 40% of those layers were of O, CO, Cl or F, and 75% on pure metals. A full layer can jam, since a step's products need their whole size in it, which can give a false lack of growth. Growth can be very sensitive to those sizes: making one residue 7% smaller cut one cycle's a hundredfold, and giving fragments that differ only in H their own sizes, in place of one, moved some onsets by over 200 K, in several functionals alike. The model also assumes that H crowds only H, that bare metal atoms crowd only each other, that a co-reactant's own O, N, halogen, Si, B, Al or Zn species crowd only each other (but for O beside a halide or oxide precursor), and that all the rest crowd each other. In DFT's layers those groups do crowd each other. The assumption stands in for a real layer's defects and for reactions on top of it, so the groups' amounts can add up to more than a real face holds. One further run has a single group. Where a layer was calculated in two cells, and its lone fragment binds more strongly in the wider one than in the narrower, that gain is left out, as is any smaller repulsion."}, "checks_against_measurements": ["This model missed our pass mark against published processes (70% of each outcome right, and temperatures within 50 K, better than guessing their median and 75% in order). So did an earlier version, whose cases guided its changes. It ran at its own doses, on flat faces, and is fitted to no case, but wasn't built blind to any. Growth counted, self-limited or not, at any temperature that the paper tried, unless one foreign solid stayed favoured. The figures are rev-vdW-DF2's. Its new cases are too few for a pass. Of 6 processes that grew the metal, it grew it in 3, but all of those are just old cases with one more dose. In 6 that grew an oxide or a nitride, it grew no metal, but nothing else either. For 7 precursors, its temperatures of decomposition were a mean 219 K from the published ones (42% of the absolute temperature; +162 K with its sign), or 120 K (23%; +40 K) if their carbon can become graphite, against 85 K for guessing their median. Many of the published ones are only upper bounds, and one is disputed. On the old cases, which are no test of the changes, it grew the metal in 19 of the 24 that did (RPBE in 4, and rev-vdW-DF2 in 2 if every adsorbate crowds every other), and wrongly in 3 of the 11 that didn't. It was off by 78 K (16%; +58 K) in 18 lowest reported temperatures of growth, against 47 K for guessing, and by 267 K (50%; +255 K) in 8 of decomposition, or 126 K (24%; +37 K) with graphite, against 86 K. Temperatures outside 50 to 650 °C count as those ends, and without graphite 9 of the 15 precursors didn't decompose below 650 °C. Most of the processes that grew the metal burn the ligands of Ru, Rh or Ir, and none confirms the model's growth from a chloride, or of a silicide or an aluminide.", "The model also missed our pass mark on published processes for Co, Cu, Ni, Pt, W and four nitrides, with no silicide or aluminide among them. They were listed beforehand, but the model was then changed after runs on closely related cycles, and a few weren't calculated. In rev-vdW-DF2 it grew the metal in 13 of 15 that did (7 if every adsorbate crowds every other, and 4 in RPBE), though two of those were only a Cu precursor's own decomposition. The count stayed at 13 until more of nitrogen's steps were added, which made it 14, but that came after these results had been seen, so the gain is no test. It grew the metal in just 2 of 12 more that had been set aside as poorer tests. It grew a conducting nitride in 2 of 10 that did, and only from 450 °C. Of 28 that gave an oxide, another nitride or nothing, it wrongly grew the conductor in 11 (4 with that crowding), and nothing in 14. With O₂ or O₃ as the only co-reactant, all 12 processes of Co, Cu, Ni and W really gave oxides, but it gave the metal in 7. It was off by a mean 122 K (23% of the absolute temperature; +89 K with its sign) in 11 lowest reported temperatures of growth, most of all on the nitrides, against 79 K for guessing their median. In 11 temperatures of decomposition, many only bounds and none on Cu or Ni, it was off by 264 K (51%; +264 K), or 135 K (26%; +84 K) with graphite, against 66 K. Those figures count as 650 °C the 2 that didn't grow below that, and the 7 that didn't decompose (1 with graphite).", "Against the tabulated enthalpies of 26 whole reactions of 12 precursors (halides, carbonyls and RuO₄), for each molecule of precursor, the mean absolute error was 1.57 eV (47% of the mean size) in rev-vdW-DF2, 1.59 (47%) in r²SCAN+rVV10, 1.94 (57%) in optB88-vdW and 1.76 (52%) in RPBE. Every one was too far uphill in every method, so the methods' spread doesn't show this error. VASP repeated three of them in all but RPBE, and was a further 0.05 to 0.36 eV uphill (2% to 13% of the error). In rev-vdW-DF2, 93 differences between them of over 0.3 eV (5.1 on average) were 15% off, and 95% had the right sign. So rev-vdW-DF2 missed our pass mark (0.5 eV and 15%). For 3 that burn two precursors' ligands, the mean absolute error was 5.53 eV (8.9% of the mean size) in rev-vdW-DF2, 4.46 (7.1%) in r²SCAN+rVV10, 5.67 (9.1%) in optB88-vdW and 4.88 (7.8%) in RPBE. So rev-vdW-DF2 missed our pass mark (the same).", "Against 15 barriers of small molecules on Ru, Rh, Ir and NiAl, derived from measurements (three are those of functionals that match molecular beams, one of them RPBE), the mean absolute error was 0.41 eV (46% of the mean size) in rev-vdW-DF2, 0.50 (55%) in r²SCAN+rVV10, 0.35 (39%) in optB88-vdW and 0.16 (18%) in RPBE. On average rev-vdW-DF2 put the 7 from the gas 0.56 eV (77%) too low, the 5 splittings on the surface 0.29 eV (31%) too low and the 3 recombinations 0.28 eV (22%) too high. In rev-vdW-DF2, 29 differences between them of over 0.2 eV (0.87 on average) were 58% off, and 86% had the right sign. So rev-vdW-DF2 missed our pass mark (0.2 eV and 25%, with differences under 50% off and 85% right in sign). RPBE met it. Trends between faces are barely tested. No measured case had a halogen, a precursor or a large ligand, or was on Mo or a silicide.", "Against 9 binding energies of H, O and small molecules on Ru, Rh and Ir, derived from measurements, the mean absolute error was 0.33 eV (29% of the mean size) in rev-vdW-DF2, 0.49 (43%) in r²SCAN+rVV10, 0.33 (29%) in optB88-vdW and 0.29 (25%) in RPBE. In rev-vdW-DF2, all of them were too strong. RPBE's error is mostly that of NH₃ and two alkanes, which it binds too weakly or not at all. In rev-vdW-DF2, 7 differences between them of over 0.2 eV (0.61 on average) were 25% off, and 100% had the right sign. So rev-vdW-DF2 missed our pass mark (0.2 eV and 25%, with differences under 50% off and 85% right in sign). Trends between faces are barely tested. No measured case had a halogen, a precursor or a large ligand, or was on Mo or a compound."], "this_network": {"fragments": 92, "steps": {"with a saddle": 161, "with no saddle on their lowest proposed path": 4, "with an estimated top": 5, "left out for want of a value": 1}, "layers": 12, "left_out": ["CH3OH* → CH3* + OH*"]}, "how_steps_are_given": "Each functional's list is the reaction energy and the barrier (electronic, in eV), and log10 of the rate constant per second at 200, 300 and 400 °C. All are for the bare face, and count from reactants that lie apart, so crowding changes them. A rate is the constant times each reactant's coverage, and a landing's is for one site at its dose's pressure. The bonds and the prefactor are rev-vdW-DF2's, and the prefactor goes with the electronic barrier at 300 °C. The lists of fastest steps rank only scissions, chosen transfers and desorption, and not additions or most other reverse steps, which may be faster.", "cycle": {"simulation": "rev-vdW-DF2's at 325 °C", "outcome": "self-limited growth", "its last cycle's balance for each Pt atom, to two figures, without traces but with side reactions, which an endless supply of gas can make huge": "Pt(CH3)3Cp(g) + 2200 CH3OH(g) + 9.7 O2(g) → Pt(s) + 8.8 CO2(g) + 28 HCHO(g) + 2100 CO(g) + 4300 H2(g) + 0.28 CH4(g) + 3 H2O(g)", "route": "One closed route along that cycle's net flows, for one unit of Pt. Others run beside it, so its net reaction needn't be the balance. On balance this route takes up no CH3OH.", "net": {"reaction": "Pt(CH3)3Cp(g) + 73/8 O2(g) → Pt(s) + 8 CO2(g) + 19/4 H2(g) + 9/4 H2O(g)", "electronic energy, and free energy at 200, 300 and 400 °C with each gas at 1 bar, in eV": {"rev-vdW-DF2": [-37.74, -40.69, -41.19, -41.7], "r²SCAN+rVV10": [-37.01, -39.96, -40.46, -40.97], "optB88-vdW": [-37.85, -40.8, -41.3, -41.82], "RPBE": [-37.02, -39.97, -40.47, -40.98]}, "agreement": "The functionals agree on the sign at 300 °C, where they differ by up to 0.84 eV, or 2% of its mean size.", "by_other_methods": {"about": "Enthalpy at 298 K, partly from measurement. The gases and the solid's free atoms are in each method, in Gaussians, with rev-vdW-DF2's vibrations. The atoms condense by their elements' measured enthalpies of sublimation (CRC Handbook, 2000), and a compound forms from its elements in rev-vdW-DF2. It has no spin–orbit coupling, whose lowering of a heavy atom would put deposition further downhill. No rate or simulation uses it. Against the tabulated enthalpies of 12 reductions of gaseous halides and oxides by H₂, the mean absolute error was 0.46 eV (20% of the mean size) in ωB97M-V, 0.55 (23%) in ωB97M(2) and 0.35 (15%) in CCSD(T). So ωB97M-V missed our pass mark (0.5 eV and 15%). On the 26 reactions by which the slabs' methods were checked, the mean absolute error was 0.72 eV (21% of the mean size) in ωB97M-V, 0.85 (25%) in ωB97M(2) and 0.32 (9.4%) in CCSD(T). On the 3 that burn ligands, the mean absolute error was 1.68 eV (2.7% of the mean size) in ωB97M-V, 1.68 (2.7%) in ωB97M(2) and 0.32 (2.1%) in CCSD(T) (on the 1 that gave a value). No scored case had Rh or Ir.", "enthalpy_at_25_°C_eV": {"CCSD(T)": -40.38, "ωB97M-V": -39.97, "ωB97M(2)": -39.74}}}, "doses": [{"dose": "Pt(CH3)3Cp", "sum": "Pt(CH3)3Cp(g) → Pt(s) + CCHCHCHC* + 3/4 CCHCHC* + 19/4 H2(g)", "steps": [{"step": "Pt(CH3)3Cp(g) → Pt(CH3)3(Cp)*", "rev-vdW-DF2": [-1.28, 0.0, 3.7, 3.6, 3.6], "r²SCAN+rVV10": [-1.66, 0.0, 3.7, 3.6, 3.6], "optB88-vdW": [-1.28, 0.0, 3.7, 3.6, 3.6], "RPBE": [0.25, 0.25, -4.5, -3.9, -3.4]}, {"step": "Pt(CH3)3(Cp)* → Pt(cyclo[CCHCHCHCH])(CH3)3* + H*", "rev-vdW-DF2": [-1.62, 0.56, 8.0, 8.9, 9.5], "r²SCAN+rVV10": [-1.93, 0.63, 7.3, 8.3, 9.0], "optB88-vdW": [-1.46, 0.52, 8.5, 9.3, 9.8], "RPBE": [-0.66, 0.57, 8.0, 8.8, 9.4], "bonds_at_the_saddle": "C–H 1.51 Å", "log10_prefactor": 13.8}, {"step": "Pt(cyclo[CCHCHCHCH])(CH3)3* → Pt(CH3)3* + cyclo[CCHCHCHCH]*", "rev-vdW-DF2": [-0.04, 0.33, 9.7, 10.3, 10.8], "r²SCAN+rVV10": [-0.11, 0.39, 9.1, 9.8, 10.4], "optB88-vdW": [-0.04, 0.21, 11.0, 11.4, 11.7], "RPBE": [-0.24, 0.08, 12.4, 12.5, 12.7], "bonds_at_the_saddle": "Pt–C 2.79 Å", "log10_prefactor": 13.3}, {"step": "cyclo[CCHCHCHCH]* → CHCHCHCHC*", "rev-vdW-DF2": [-0.52, 1.26, 0.5, 2.8, 4.4], "r²SCAN+rVV10": [-0.66, 1.33, -0.3, 2.1, 3.8], "optB88-vdW": [-0.46, 1.23, 0.7, 3.0, 4.5], "RPBE": [-0.45, 1.21, 1.0, 3.2, 4.7], "bonds_at_the_saddle": "C–C 2.04 Å", "log10_prefactor": 13.8}, {"step": "Pt(CH3)3* → Pt(CH3)2* + CH3*", "rev-vdW-DF2": [-0.18, 0.66, 6.1, 7.2, 8.0], "r²SCAN+rVV10": [-0.26, 0.62, 6.6, 7.6, 8.3], "optB88-vdW": [-0.16, 0.71, 5.6, 6.8, 7.7], "RPBE": [-0.17, 0.88, 3.8, 5.3, 6.4], "bonds_at_the_saddle": "Pt–C 2.17 Å", "log10_prefactor": 13.0}, {"step": "CHCHCHCHC* → CCHCHCHC* + H*", "rev-vdW-DF2": [-0.16, 0.6, 8.5, 9.4, 10.1], "r²SCAN+rVV10": [-0.11, 0.57, 8.8, 9.7, 10.3], "optB88-vdW": [-0.2, 0.63, 8.1, 9.1, 9.9], "RPBE": [-0.37, 0.58, 8.7, 9.6, 10.2], "bonds_at_the_saddle": "C–H 1.43 Å", "log10_prefactor": 14.7}, {"step": "Pt(CH3)2* → Pt(CH3)* + CH3*", "note": "Its lowest proposed path had no saddle. Any further barrier is the height of a pose on that path over the lowest one.", "rev-vdW-DF2": [-0.04, 0.41, 8.5, 9.1, 9.6], "r²SCAN+rVV10": [-0.14, 0.34, 9.2, 9.8, 10.2], "optB88-vdW": [-0.01, 0.45, 8.0, 8.8, 9.3], "RPBE": [0.06, 0.61, 6.4, 7.4, 8.2], "log10_prefactor": 12.8}, {"step": "Pt(CH3)* → Pt* + CH3*", "note": "Its lowest proposed path had no saddle. Any further barrier is the height of a pose on that path over the lowest one.", "rev-vdW-DF2": [0.22, 5.6, 6.7, 7.5], "r²SCAN+rVV10": [0.2, 5.6, 6.8, 7.6], "optB88-vdW": [0.18, 5.6, 6.8, 7.5], "RPBE": [0.38, 0.86, 3.3, 4.8, 5.9], "log10_prefactor": 12.4}, {"step": "CH3* → CH2* + H*", "times": "3", "rev-vdW-DF2": [0.09, 0.7, 5.6, 6.7, 7.5], "r²SCAN+rVV10": [-0.02, 0.63, 6.4, 7.3, 8.0], "optB88-vdW": [0.22, 0.83, 4.2, 5.6, 6.5], "RPBE": [0.28, 0.88, 3.7, 5.2, 6.2], "bonds_at_the_saddle": "C–H 1.54 Å", "log10_prefactor": 12.9}, {"step": "CH2* → CH* + H*", "times": "3", "rev-vdW-DF2": [-0.62, 0.18, 12.1, 12.3, 12.4], "r²SCAN+rVV10": [-0.77, 0.08, 13.0, 13.1, 13.1], "optB88-vdW": [-0.5, 0.28, 11.0, 11.3, 11.6], "RPBE": [-0.52, 0.27, 11.2, 11.5, 11.7], "bonds_at_the_saddle": "C–H 1.35 Å", "log10_prefactor": 13.9}, {"step": "CH* → C* + H*", "times": "3/2", "rev-vdW-DF2": [0.46, 1.2, 1.6, 3.6, 5.1], "r²SCAN+rVV10": [0.29, 1.1, 2.6, 4.5, 5.8], "optB88-vdW": [0.55, 1.3, 0.5, 2.8, 4.4], "RPBE": [0.61, 1.36, -0.1, 2.2, 3.9], "bonds_at_the_saddle": "C–H 1.54 Å", "log10_prefactor": 14.2}, {"step": "2 CH* → C2H2*", "times": "3/4", "note": "Its lowest proposed path had no saddle. Any further barrier is the height of a pose on that path over the lowest one.", "rev-vdW-DF2": [0.65, 1.58, -3.9, -0.9, 1.2], "r²SCAN+rVV10": [0.79, 1.68, -5.0, -1.8, 0.4], "optB88-vdW": [0.61, 1.58, -3.9, -0.9, 1.2], "RPBE": [0.66, 1.61, -4.2, -1.2, 0.9], "log10_prefactor": 13.0}, {"step": "C2H2* + C* → CHCHC*", "times": "3/4", "rev-vdW-DF2": [0.11, 1.41, -1.6, 1.0, 2.8], "r²SCAN+rVV10": [0.22, 1.59, -3.5, -0.6, 1.5], "optB88-vdW": [0.08, 1.36, -1.1, 1.4, 3.2], "RPBE": [0.05, 1.35, -0.9, 1.5, 3.3], "bonds_at_the_saddle": "C–C 2.11 Å", "log10_prefactor": 13.4}, {"step": "CHCHC* + C* → CCHCHC*", "times": "3/4", "rev-vdW-DF2": [-0.48, 1.35, -1.1, 1.4, 3.2], "r²SCAN+rVV10": [-0.31, 1.56, -3.3, -0.5, 1.5], "optB88-vdW": [-0.5, 1.33, -0.9, 1.5, 3.3], "RPBE": [-0.54, 1.31, -0.7, 1.7, 3.4], "bonds_at_the_saddle": "C–C 2.19 Å", "log10_prefactor": 13.3}, {"step": "2 H* → H2*, with no saddle by assumption", "times": "19/4", "note": "Many starts of H2* fell apart as they relaxed on the learned potential PET-MAD, so the simulation lets it split and rejoin with no saddle, beside any path that has one. DFT didn't test that.", "reaction_energy_eV": {"rev-vdW-DF2": 0.86, "r²SCAN+rVV10": 1.13, "optB88-vdW": 0.69, "RPBE": 0.65}}, {"step": "H2* → H2(g)", "times": "19/4", "rev-vdW-DF2": [0.06, 0.06, 11.6, 11.6, 11.5], "r²SCAN+rVV10": [0.08, 0.08, 11.4, 11.4, 11.3], "optB88-vdW": [0.07, 0.07, 11.5, 11.5, 11.4], "RPBE": [-0.04, 0.0, 12.7, 12.4, 12.3], "log10_prefactor": 12.1}, {"step": "Pt* → Pt(s)", "reaction_energy_eV": {"rev-vdW-DF2": -1.16, "r²SCAN+rVV10": -1.13, "optB88-vdW": -1.11, "RPBE": -1.03}}]}, {"dose": "O2", "sum": "CCHCHCHC* + 3/4 CCHCHC* + 73/8 O2(g) → 8 CO2(g) + 9/4 H2O(g)", "steps": [{"step": "O2(g) → O2*", "times": "73/8", "rev-vdW-DF2": [-0.86, 0.0, 5.2, 5.1, 5.1], "r²SCAN+rVV10": [-0.94, 0.0, 5.2, 5.1, 5.1], "optB88-vdW": [-0.85, 0.0, 5.2, 5.1, 5.1], "RPBE": [-0.02, 0.0, 1.0, 1.2, 1.3]}, {"step": "O2* → 2 O*", "times": "73/8", "rev-vdW-DF2": [-1.83, 0.33, 9.8, 10.4, 10.8], "r²SCAN+rVV10": [-2.08, 0.36, 9.6, 10.2, 10.7], "optB88-vdW": [-1.83, 0.32, 9.9, 10.5, 10.9], "RPBE": [-1.62, 0.35, 9.6, 10.3, 10.7], "bonds_at_the_saddle": "O–O 2.05 Å", "log10_prefactor": 13.4}, {"step": "CCHCHCHC* + O* → CCHCHCHCO*", "rev-vdW-DF2": [-0.6, 1.66, -4.6, -1.5, 0.7], "r²SCAN+rVV10": [-0.52, 1.86, -6.7, -3.3, -0.8], "optB88-vdW": [-0.57, 1.63, -4.3, -1.3, 0.9], "RPBE": [-0.7, 1.58, -3.7, -0.8, 1.3], "bonds_at_the_saddle": "C–O 1.90 Å", "log10_prefactor": 13.1}, {"step": "CCHCHCHCO* → CHCHCHC* + CO*", "rev-vdW-DF2": [-0.48, 0.55, 8.4, 9.4, 10.1], "r²SCAN+rVV10": [-0.53, 0.68, 7.1, 8.3, 9.2], "optB88-vdW": [-0.52, 0.42, 9.8, 10.6, 11.1], "RPBE": [-0.6, 0.33, 10.8, 11.4, 11.8], "bonds_at_the_saddle": "C–C 2.06 Å", "log10_prefactor": 14.3}, {"step": "CHCHCHC* → CCHCHC* + H*", "rev-vdW-DF2": [-0.17, 0.46, 9.1, 9.7, 10.2], "r²SCAN+rVV10": [-0.39, 0.29, 10.9, 11.2, 11.5], "optB88-vdW": [0.06, 0.71, 6.5, 7.6, 8.4], "RPBE": [0.11, 0.77, 5.8, 7.1, 7.9], "bonds_at_the_saddle": "C–H 1.51 Å", "log10_prefactor": 13.8}, {"step": "CCHCHC* + O* → CCHCHCO*", "times": "7/4", "rev-vdW-DF2": [-0.78, 1.65, -3.8, -0.8, 1.4], "r²SCAN+rVV10": [-0.42, 2.03, -7.9, -4.1, -1.5], "optB88-vdW": [-1.03, 1.51, -2.3, 0.4, 2.4], "RPBE": [-1.4, 1.39, -1.1, 1.5, 3.3], "bonds_at_the_saddle": "C–O 1.97 Å", "log10_prefactor": 13.7}, {"step": "CCHCHCO* → CHCHC* + CO*", "times": "7/4", "rev-vdW-DF2": [-0.48, 0.82, 4.9, 6.4, 7.4], "r²SCAN+rVV10": [-0.74, 0.72, 6.0, 7.2, 8.1], "optB88-vdW": [-0.28, 0.94, 3.6, 5.3, 6.4], "RPBE": [-0.19, 1.04, 2.6, 4.4, 5.7], "bonds_at_the_saddle": "C–C 2.10 Å", "log10_prefactor": 13.6}, {"step": "CHCHC* + O* → CCHCHO*", "times": "7/4", "rev-vdW-DF2": [-0.84, 1.17, 0.9, 3.1, 4.6], "r²SCAN+rVV10": [-0.65, 1.36, -1.1, 1.4, 3.1], "optB88-vdW": [-0.93, 1.13, 1.3, 3.4, 4.8], "RPBE": [-1.1, 1.12, 1.4, 3.5, 4.9], "bonds_at_the_saddle": "C–O 2.51 Å", "log10_prefactor": 13.3}, {"step": "CCHCHO* → CCHCO* + H*", "times": "7/4", "rev-vdW-DF2": [-0.35, 0.56, 8.8, 9.7, 10.3], "r²SCAN+rVV10": [-0.41, 0.59, 8.6, 9.4, 10.1], "optB88-vdW": [-0.26, 8.0, 9.0, 9.7], "RPBE": [-0.38, 0.51, 9.4, 10.2, 10.7], "bonds_at_the_saddle": "C–H 1.50 Å", "log10_prefactor": 14.6}, {"step": "CCHCO* + O* → CCHC(O)O*", "times": "7/4", "rev-vdW-DF2": [-0.3, 0.98, 2.6, 4.4, 5.7], "r²SCAN+rVV10": [-0.18, 1.05, 1.8, 3.8, 5.2], "optB88-vdW": [-0.34, 1.01, 2.3, 4.2, 5.5], "RPBE": [-0.54, 1.08, 1.5, 3.5, 4.9], "bonds_at_the_saddle": "C–O 1.88 Å", "log10_prefactor": 13.0}, {"step": "CCHC(O)O* → CO2* + CHC*", "times": "7/4", "rev-vdW-DF2": [0.2, 1.03, 4.0, 5.9, 7.2], "r²SCAN+rVV10": [0.21, 1.1, 3.3, 5.3, 6.7], "optB88-vdW": [0.19, 0.98, 4.6, 6.3, 7.6], "RPBE": [-0.09, 0.94, 5.0, 6.7, 7.9], "bonds_at_the_saddle": "C–C 2.16 Å", "log10_prefactor": 15.0}, {"step": "CHC* → CH* + C*", "times": "7/4", "rev-vdW-DF2": [-0.85, 0.67, 5.3, 6.5, 7.4], "r²SCAN+rVV10": [-1.0, 0.57, 6.3, 7.4, 8.1], "optB88-vdW": [-0.84, 0.76, 4.4, 5.8, 6.7], "RPBE": [-0.84, 0.81, 3.9, 5.3, 6.4], "bonds_at_the_saddle": "C–C 1.52 Å", "log10_prefactor": 12.4}, {"step": "CH* → C* + H*", "times": "7/4", "values": "as above"}, {"step": "CO2* → CO2(g)", "times": "8", "rev-vdW-DF2": [0.17, 0.17, 12.3, 12.5, 12.6], "r²SCAN+rVV10": [0.26, 0.26, 11.4, 11.7, 11.9], "optB88-vdW": [0.23, 0.23, 11.7, 12.0, 12.2], "RPBE": [-0.1, 0.0, 13.0, 13.1, 13.1], "log10_prefactor": 14.0}, {"step": "CO* + O* → CO2*", "times": "25/4", "rev-vdW-DF2": [-0.09, 1.02, 2.1, 4.0, 5.4], "r²SCAN+rVV10": [0.17, 1.14, 0.8, 3.0, 4.5], "optB88-vdW": [-0.21, 0.98, 2.5, 4.4, 5.7], "RPBE": [-0.72, 0.95, 2.9, 4.7, 6.0], "bonds_at_the_saddle": "O–C 1.96 Å", "log10_prefactor": 13.0}, {"step": "H* + O* → OH*", "times": "8", "rev-vdW-DF2": [0.03, 1.01, 2.4, 4.3, 5.7], "r²SCAN+rVV10": [0.15, 1.2, 0.3, 2.6, 4.2], "optB88-vdW": [-0.04, 0.97, 2.8, 4.7, 6.0], "RPBE": [-0.11, 0.94, 3.2, 5.0, 6.2], "bonds_at_the_saddle": "O–H 1.64 Å", "log10_prefactor": 13.2}, {"step": "OH* + C* → COH*", "times": "7/2", "rev-vdW-DF2": [-1.29, 0.71, 5.7, 7.0, 7.9], "r²SCAN+rVV10": [-1.1, 0.84, 4.3, 5.8, 6.9], "optB88-vdW": [-1.31, 0.71, 5.7, 7.0, 8.0], "RPBE": [-1.55, 0.61, 6.8, 7.9, 8.7], "bonds_at_the_saddle": "C–O 2.21 Å", "log10_prefactor": 13.3}, {"step": "COH* → CO* + H*", "times": "7/2", "rev-vdW-DF2": [-0.48, 0.95, 4.2, 5.7, 6.8], "r²SCAN+rVV10": [-0.52, 1.0, 3.7, 5.3, 6.4], "optB88-vdW": [-0.47, 0.98, 3.9, 5.5, 6.6], "RPBE": [-0.48, 1.01, 3.6, 5.2, 6.4], "bonds_at_the_saddle": "O–H 1.31 Å", "log10_prefactor": 14.1}, {"step": "2 OH* → H2O* + O*", "times": "9/4", "rev-vdW-DF2": [-0.62, 0.0, 13.0, 13.1, 13.1], "r²SCAN+rVV10": [-0.6, 0.0, 13.0, 13.1, 13.1], "optB88-vdW": [-0.62, 0.0, 13.0, 13.1, 13.1], "RPBE": [-0.71, 0.0, 13.0, 13.1, 13.1], "bonds_at_the_saddle": "O–H 1.18 Å, H–O 1.24 Å", "log10_prefactor": 13.1}, {"step": "H2O* → H2O(g)", "times": "9/4", "rev-vdW-DF2": [0.4, 0.4, 11.0, 11.5, 11.9], "r²SCAN+rVV10": [0.54, 0.54, 9.5, 10.3, 10.8], "optB88-vdW": [0.41, 0.41, 10.9, 11.5, 11.8], "RPBE": [-0.01, 0.0, 13.0, 13.1, 13.1], "log10_prefactor": 15.1}]}]}, "competing_reactions": {"fastest_steps_of_each_reactant_and_ligand": {"Pt(CH3)3(Cp)*": [{"step": "Pt(CH3)3(Cp)* + O* → Pt(CH3)3* + cyclo[CH(O)CHCHCHCH]*", "note": "Its top isn't a converged saddle, but is held where a learned potential's was.", "rev-vdW-DF2": [-2.23, 0.58, 8.0, 9.0, 9.8], "r²SCAN+rVV10": [-2.37, 0.65, 7.2, 8.4, 9.2], "optB88-vdW": [-2.21, 0.54, 8.3, 9.3, 10.0], "RPBE": [-1.72, 0.59, 7.9, 8.9, 9.7], "log10_prefactor": 14.1}, {"step": "Pt(CH3)3(Cp)* → Pt(cyclo[CCHCHCHCH])(CH3)3* + H*", "values": "as above"}, {"step": "Pt(CH3)3(Cp)* → Pt(CH3)3* + (Cp)*", "note": "Its top isn't a converged saddle, but is held where a learned potential's was.", "rev-vdW-DF2": [-2.43, 0.56, 7.5, 8.5, 9.1], "r²SCAN+rVV10": [-2.7, 0.49, 8.2, 9.1, 9.6], "optB88-vdW": [-2.38, 0.6, 7.0, 8.1, 8.8], "RPBE": [-1.78, 0.92, 3.7, 5.3, 6.4], "log10_prefactor": 13.4}, {"step": "Pt(CH3)3(Cp)* → Pt(CH3)3Cp(g)", "rev-vdW-DF2": [1.28, 1.28, 4.8, 7.1, 8.7], "r²SCAN+rVV10": [1.66, 1.66, 0.8, 3.8, 5.8], "optB88-vdW": [1.28, 1.28, 4.8, 7.1, 8.7], "RPBE": [-0.25, 0.0, 13.0, 13.1, 13.1], "log10_prefactor": 18.4}], "O2*": [{"step": "O2* → 2 O*", "values": "as above"}, {"step": "O2* → O2(g)", "rev-vdW-DF2": [0.86, 0.86, 8.1, 9.6, 10.6], "r²SCAN+rVV10": [0.94, 0.94, 7.3, 8.9, 10.1], "optB88-vdW": [0.85, 0.85, 8.3, 9.8, 10.8], "RPBE": [0.02, 0.02, 13.0, 13.1, 13.1], "log10_prefactor": 17.2}], "CH3OH*": [{"step": "CH3OH* → CH3OH(g)", "rev-vdW-DF2": [0.57, 0.57, 10.5, 11.4, 11.9], "r²SCAN+rVV10": [0.74, 0.74, 8.7, 9.9, 10.7], "optB88-vdW": [0.61, 0.61, 10.1, 11.1, 11.7], "RPBE": [-0.06, 0.0, 13.0, 13.1, 13.1], "log10_prefactor": 16.4}, {"step": "CH3OH* → CH2OH* + H*", "rev-vdW-DF2": [-0.27, 7.4, 8.4, 9.0], "r²SCAN+rVV10": [-0.37, 0.63, 7.5, 8.4, 9.1], "optB88-vdW": [-0.17, 0.73, 6.4, 7.5, 8.3], "RPBE": [-0.14, 0.71, 6.6, 7.7, 8.4], "bonds_at_the_saddle": "C–H 1.53 Å", "log10_prefactor": 13.9}, {"step": "CH3OH* → CH3O* + H*", "rev-vdW-DF2": [0.49, 0.8, 5.3, 6.4, 7.3], "r²SCAN+rVV10": [0.28, 0.82, 5.1, 6.3, 7.2], "optB88-vdW": [0.59, 0.83, 4.9, 6.2, 7.0], "RPBE": [0.85, 0.94, 3.8, 5.3, 6.3], "bonds_at_the_saddle": "O–H 1.64 Å", "log10_prefactor": 13.5}], "CH3*": [{"step": "CH3* → CH2* + H*", "values": "as above"}, {"step": "CH3* + O* → CH2* + OH*", "rev-vdW-DF2": [0.12, 1.46, -2.0, 0.5, 2.2], "r²SCAN+rVV10": [0.13, 1.6, -3.4, -0.7, 1.2], "optB88-vdW": [0.19, 1.54, -2.8, -0.2, 1.6], "RPBE": [0.17, 1.55, -2.8, -0.2, 1.6], "bonds_at_the_saddle": "C–H 1.36 Å, H–O 1.22 Å", "log10_prefactor": 13.3}, {"step": "CH3* → CH3(g)", "rev-vdW-DF2": [2.28, 2.28, -7.2, -3.2, -0.5], "r²SCAN+rVV10": [2.24, 2.24, -6.8, -2.9, -0.2], "optB88-vdW": [2.25, 2.25, -6.9, -3.0, -0.3], "RPBE": [1.75, 1.75, -1.6, 1.4, 3.5], "log10_prefactor": 16.8}], "(Cp)*": [{"step": "(Cp)* → cyclo[CCHCHCHCH]* + H*", "rev-vdW-DF2": [0.78, 1.35, 0.6, 2.9, 4.5], "r²SCAN+rVV10": [0.66, 1.3, 1.1, 3.3, 4.9], "optB88-vdW": [0.89, 1.45, -0.5, 2.0, 3.7], "RPBE": [0.88, 1.46, -0.6, 1.9, 3.7], "bonds_at_the_saddle": "C–H 1.68 Å", "log10_prefactor": 14.7}, {"step": "(Cp)* → CHCHCHCHCH*", "rev-vdW-DF2": [0.36, 1.44, -1.4, 1.2, 3.0], "r²SCAN+rVV10": [0.25, 1.44, -1.5, 1.1, 3.0], "optB88-vdW": [0.42, 1.52, -2.2, 0.5, 2.4], "RPBE": [0.45, 1.54, -2.5, 0.3, 2.2], "bonds_at_the_saddle": "C–C 2.06 Å", "log10_prefactor": 13.8}, {"step": "(Cp)* + O* → cyclo[CCHCHCHCH]* + OH*", "rev-vdW-DF2": [0.8, 1.66, -3.0, -0.1, 2.0], "r²SCAN+rVV10": [0.8, 1.81, -4.5, -1.4, 0.8], "optB88-vdW": [0.85, 1.7, -3.3, -0.4, 1.7], "RPBE": [0.78, 1.68, -3.1, -0.2, 1.9], "bonds_at_the_saddle": "C–H 1.47 Å, H–O 1.24 Å", "log10_prefactor": 14.6}]}, "the_precursor_alone": {"about": "One dose and purge of the precursor on the clean face at 400 °C, in rev-vdW-DF2's simulation.", "gases_given_off_less_taken_up_per_nm2": {"H2(g)": 9.4, "Pt(CH3)3Cp(g)": -2.0, "CH4(g)": 0.28}, "left_on_each_nm2": {"CCHCHC*": 3.2, "CCHCHCHC*": 0.57, "C*": 0.14}, "one_of_its_routes": "Pt(CH3)3Cp(g) → Pt(s) + CCHCHCHC* + 3/4 CCHCHC* + 19/4 H2(g)", "steps": [{"step": "Pt(CH3)3Cp(g) → Pt(CH3)3(Cp)*", "values": "as above"}, {"step": "Pt(CH3)3(Cp)* → Pt(cyclo[CCHCHCHCH])(CH3)3* + H*", "values": "as above"}, {"step": "Pt(cyclo[CCHCHCHCH])(CH3)3* → Pt(CH3)3* + cyclo[CCHCHCHCH]*", "values": "as above"}, {"step": "cyclo[CCHCHCHCH]* → CHCHCHCHC*", "values": "as above"}, {"step": "Pt(CH3)3* → Pt(CH3)2* + CH3*", "values": "as above"}, {"step": "CHCHCHCHC* → CCHCHCHC* + H*", "values": "as above"}, {"step": "Pt(CH3)2* → Pt(CH3)* + CH3*", "values": "as above"}, {"step": "Pt(CH3)* → Pt* + CH3*", "values": "as above"}, {"step": "CH3* → CH2* + H*", "times": "3", "values": "as above"}, {"step": "CH2* → CH* + H*", "times": "3", "values": "as above"}, {"step": "CH* → C* + H*", "times": "9/4", "values": "as above"}, {"step": "CH* + C* → CHC*", "times": "3/4", "rev-vdW-DF2": [0.85, 1.52, -3.2, -0.4, 1.6], "r²SCAN+rVV10": [1.0, 1.57, -3.8, -0.9, 1.2], "optB88-vdW": [0.84, 1.59, -4.0, -1.1, 1.0], "RPBE": [0.84, 1.65, -4.6, -1.5, 0.6], "bonds_at_the_saddle": "C–C 1.52 Å", "log10_prefactor": 13.0}, {"step": "CHC* + H* → C2H2*", "times": "3/4", "rev-vdW-DF2": [-0.66, 5.6, 6.9, 7.7], "r²SCAN+rVV10": [-0.5, 0.74, 4.6, 6.0, 7.0], "optB88-vdW": [-0.78, 0.61, 5.9, 7.1, 8.0], "RPBE": [-0.79, 0.6, 6.1, 7.2, 8.0], "bonds_at_the_saddle": "C–H 1.58 Å", "log10_prefactor": 12.5}, {"step": "C2H2* + C* → CHCHC*", "times": "3/4", "values": "as above"}, {"step": "CHCHC* + C* → CCHCHC*", "times": "3/4", "values": "as above"}, {"step": "2 H* → H2*, with no saddle by assumption", "times": "19/4", "values": "as above"}, {"step": "H2* → H2(g)", "times": "19/4", "values": "as above"}, {"step": "Pt* → Pt(s)", "values": "as above"}]}, "by_thermodynamics": {"about": "Each reactant's most favourable overall reaction by itself or with the film, whatever its rate, among the calculated solids and this network's gases, by rev-vdW-DF2's free energy at 300 °C.", "Pt(CH3)3Cp": {"reaction": "Pt(CH3)3Cp(g) → Pt(s) + 9/2 C(s) + 7/2 CH4(g)", "electronic energy, and free energy at 200, 300 and 400 °C with each gas at 1 bar, in eV": {"rev-vdW-DF2": [-4.91, -6.23, -6.48, -6.71], "r²SCAN+rVV10": [-5.05, -6.37, -6.62, -6.85], "optB88-vdW": [-4.97, -6.28, -6.53, -6.77], "RPBE": [-4.32, -5.64, -5.89, -6.12]}, "agreement": "The functionals agree on the sign at 300 °C, where they differ by up to 0.73 eV, or 11% of its mean size."}, "O2": {"reaction": "3/2 Pt(s) + O2(g) → 1/2 Pt3O4(s)", "electronic energy, and free energy at 200, 300 and 400 °C with each gas at 1 bar, in eV": {"rev-vdW-DF2": [-1.89, -0.94, -0.76, -0.57], "r²SCAN+rVV10": [-2.03, -1.09, -0.9, -0.72], "optB88-vdW": [-2.13, -1.19, -1.0, -0.82], "RPBE": [-1.02, -0.08, 0.11, 0.29]}, "agreement": "The functionals disagree on the sign at 300 °C, where they differ by up to 1.11 eV, or 160% of its mean size."}, "CH3OH": {"reaction": "CH3OH(g) → 1/4 CO2(g) + 3/4 CH4(g) + 1/2 H2O(g)", "electronic energy, and free energy at 200, 300 and 400 °C with each gas at 1 bar, in eV": {"rev-vdW-DF2": [-0.68, -0.99, -1.04, -1.09], "r²SCAN+rVV10": [-0.7, -1.01, -1.06, -1.11], "optB88-vdW": [-0.68, -0.99, -1.04, -1.1], "RPBE": [-0.78, -1.09, -1.15, -1.2]}, "agreement": "The functionals agree on the sign at 300 °C, where they differ by up to 0.11 eV, or 10% of its mean size."}}, "decomposition_in_the_gas": {"method": "Single points in Gaussian bases in our DFT code, on PBE0-D3(BJ) structures, for the single steps that a search with the learned potential OrbMol-v2 found likeliest. Saddles have transition-state theory's rates, and bonds that break without one a ceiling, from rejoining at every collision. The rates are for 10 Pa of the vapour in 100 Pa of N2, and are forward ones alone, so less is lost where the products rejoin. Surfaces, chains and routes of several steps aren't counted, and can be far faster. Against 5 measured rates of silanes' and aluminium alkyls' eliminations at high pressure, the rates were off by a mean factor of 18.1 in ωB97M-V, 19.8 in PBE0-D3(BJ) and 86.0 in r²SCAN-D4. As free-energy barriers, in ωB97M-V, 8 differences between them of over 0.2 eV (0.68 on average) were 29% off, and 100% had the right sign. So ωB97M-V missed our pass mark (tenfold, with differences under 50% off and 85% right in sign). No transition metal's rate was checked, nor the slowing at low pressure. These rates aren't in the simulation.", "Pt(CH3)3Cp": {"fastest_at_400_°C": "Pt(CH3)3Cp → Pt(CH3)2Cp + CH3", "doubts": ["The total lacks Pt(CH3)3Cp → Pt(cyclo[CCHCHCHCH])(CH3)2 + CH4, which has no rate but may be faster."], "log10 of a ceiling on the calculated channels' forward rate per second at 200, 300 and 400 °C": {"ωB97M-V": [-4.9, -0.8, 2.1], "PBE0-D3(BJ)": [-4.5, -0.5, 2.4], "r²SCAN-D4": [-3.4, 0.5, 3.2], "ωB97M(2)": [-6.5, -2.1, 1.0], "CCSD(T)": [-6.0, -1.7, 1.3]}}, "O2": {"fastest_at_400_°C": "O2 → 2 O", "log10 of a ceiling on the calculated channels' forward rate per second at 200, 300 and 400 °C": {"ωB97M-V": [-48.3, -38.7, -32.0], "PBE0-D3(BJ)": [-49.1, -39.4, -32.5], "r²SCAN-D4": [-51.4, -41.2, -34.1], "ωB97M(2)": [-47.9, -38.4, -31.7], "CCSD(T)": [-45.8, -36.6, -30.2]}}, "CH3OH": {"fastest_at_400_°C": "CH3OH → CH3 + OH", "log10 of a ceiling on the calculated channels' forward rate per second at 200, 300 and 400 °C": {"ωB97M-V": [-27.2, -20.1, -15.0], "PBE0-D3(BJ)": [-26.3, -19.3, -14.4], "r²SCAN-D4": [-24.5, -17.9, -13.2], "ωB97M(2)": [-27.5, -20.3, -15.2], "CCSD(T)": [-26.8, -19.7, -14.8]}}}}, "simulated_growth": {"about": "Simulated every 25 °C. Growth is the metal's atoms a nm² in the last cycle, and counts from 0.15. It's unlimited, as in chemical vapour deposition, if it's over 30 or if a dose of the precursor by itself still deposits over a quarter as much after 200 to 1,900 s of it, on the shared steps, which lack any traps or routes that this cycle's add. That deposit may then still be changing, by tenfold or more. What one reactant deposits otherwise is named at about that share, and etching is a net loss of the metal. Such rates assume an endless supply of gas. Self-limited growth needn't be saturated, since the cycle may clear the residues that stop a reactant by itself. A window is where growth is self-limited, the metal's share of the deposit is within 9 at.% of the film's, the precursor doesn't go on depositing with its residues, and no foreign solid is named. One is named only if it's favoured at the end of every dose (in unlimited growth, of the precursor's), among the elements and the incomplete set of compounds, nearly all binary, that were calculated. The face also has to hold over one atom a nm² of each of its foreign elements, even if only in whole ligands, so a solid may be favoured within a window too. Of several, the one that gains most for each of its atoms is named, though another may be more stable. All four functionals put every checked deposition from a halide, a carbonyl or RuO4 too far uphill, by about half of its enthalpy's mean size, so a lack of growth, or etching, may be false even where they agree.", "doubt": "Its outcome depends on steps whose tops weren't found. As the precursor lands, a ligand already lets go of much of its hold on the metal, so its binding includes that, and its first barriers aren't those of the whole molecule. Whether a search finds such a form is partly chance, and can make similar precursors' binding differ by over 2 eV. The precursor's carbon has no sink in the model's main runs, so any that stays shuts the face, and limits the growth by assumption. A lack of deposition by the precursor alone, or a window's upper end, is therefore no sign that it's stable. In the other limit, if its carbon can also become graphite with no barrier, which may be too easy, the precursor alone first goes on depositing at 425 °C in rev-vdW-DF2. Only bare C atoms and chains become graphite, so any other fragments can jam the face, and delay that by over 100 K. PtO2 leaves as fast as its vapour pressure in the model allows at 450 to 500 °C in optB88-vdW. That rate is an upper bound, and the pressure can be several powers of ten off, so any etching, onset or end of growth there is unsure. Up to 400 °C the film is etched as PtO2 in only some functionals (300 to 400 °C in RPBE), so that may be their error. At 300 °C that gas's vapour pressure is about 1e-11 Pa in rev-vdW-DF2, 1e-18 Pa in r²SCAN+rVV10, 1e-12 Pa in optB88-vdW and 1e2 Pa in RPBE.", "rev-vdW-DF2": {"outcomes": {"50 to 125 °C": "no growth of Pt, with solid C favoured", "150 to 200 °C": "self-limited growth, with solid C favoured", "225 to 600 °C": "self-limited growth", "625 to 650 °C": "etching"}, "°C": [100, 150, 200, 250, 300, 350, 400], "Pt in a cycle": [0.015, 0.19, 1.2, 2.3, 2.1, 2.0, 2.0], "Pt from the precursor alone, with no sink for its carbon": [0.0077, 0.011, 0.0077, 0, 0, 0, 0], "Pt from the precursor alone, if its residues can form solids, and its carbon graphite, with no barrier": [0.017, 0.027, 0.0063, 0, 0, 0.014, 0], "C left in broken ligands by its first dose": [4.6, 3.4, 5.6, 12, 15, 16, 16], "at_125_°C_where_the_cycles_give_no_growth": {"left_on_each_nm2": {"CCHCHC*": 3.5, "CH*": 0.61, "CO*": 0.46, "CCO*": 0.077}, "most_limiting_step": "CCHCHC* + O* → CCHCHCO*, in the dose and purge of O2. Its barrier on the bare face is 1.65 eV. Made ten times faster both ways, it raises the growth a few cycles later from 0.036 to 0.065, the most of 52 tried that pile up no residue. Over the last 20 of 200 more cycles the mean growth is 0.099 with that haste, and 0.036 without."}}, "r²SCAN+rVV10": {"outcomes": {"50 to 200 °C": "no growth of Pt, with solid C favoured", "225 to 325 °C": "self-limited growth, with solid C favoured", "350 to 650 °C": "self-limited growth"}, "°C": [100, 150, 200, 250, 300, 350, 400], "Pt in a cycle": [0.0067, 0, 0.037, 0.28, 1.1, 2.2, 2.2], "Pt from the precursor alone, with no sink for its carbon": [0.013, 0, 0, 0, 0, 0, 0], "Pt from the precursor alone, if its residues can form solids, and its carbon graphite, with no barrier": [0.028, 0.099, 0.014, 0, 0.026, 0.011, 0], "still_changing_in_the_last_cycle": "150 °C", "earlier_cycles_that_did_grow_where_the_last_doesn't,_if_ten_or_more": {"150 °C": 13, "175 °C": 14, "200 °C": 21}, "C left in broken ligands by its first dose": [3.9, 4.2, 7.0, 13, 16, 16, 17], "at_200_°C_where_the_cycles_give_no_growth": {"left_on_each_nm2": {"CCHCHC*": 4.3, "CO*": 0.073}, "most_limiting_step": "CCHCHC* + O* → CCHCHCO*, in the dose and purge of O2. Its barrier on the bare face is 2.03 eV. Made ten times faster both ways, it raises the growth a few cycles later from 0.037 to 0.12, the most of 59 tried that pile up no residue. Over the last 20 of 200 more cycles the mean growth is 0.18 with that haste, and 0.037 without."}}, "optB88-vdW": {"outcomes": {"50 to 100 °C": "no growth of Pt, with solid C favoured", "125 to 200 °C": "self-limited growth, with solid C favoured", "225 to 525 °C": "self-limited growth", "550 °C": "no growth of Pt", "575 to 650 °C": "etching"}, "°C": [100, 150, 200, 250, 300, 350, 400], "Pt in a cycle": [0.0065, 0.73, 2.6, 4.5, 3.8, 2.5, 2.1], "Pt from the precursor alone, with no sink for its carbon": [0.011, 0, 0, 0, 0, 0, 0.0087], "Pt from the precursor alone, if its residues can form solids, and its carbon graphite, with no barrier": [0.01, 0, 0.0058, 0.02, 0, 0, 0.0066], "still_changing_in_the_last_cycle": "100 °C", "C left in broken ligands by its first dose": [7.6, 4.7, 8.1, 14, 17, 16, 16], "at_100_°C_where_the_cycles_give_no_growth": {"left_on_each_nm2": {"O*": 4.8, "CHCCHCHO*": 3.4, "CH*": 0.17, "CHCHO*": 0.099}, "most_limiting_step": "None was confirmed. Making CHCCHCHO* → CCHCHO* + CH* ten times faster both ways raises the growth a few cycles later from 0.0039 to 0.006, the most of 2 tried that pile up no residue, but that gain fades. Over the last 20 of 200 more cycles the mean growth is 7.9e-05 with that haste, and -0.0015 without. No other step was followed so long."}}, "RPBE": {"outcomes": {"50 to 275 °C": "no growth of Pt", "300 to 650 °C": "etching"}, "°C": [100, 150, 200, 250, 300, 350, 400], "Pt in a cycle": [0, 0, 0, -0.037, -0.25, -1.1, -3.1], "Pt from the precursor alone, with no sink for its carbon": [0, 0, 0, 0, 0, 0, 0], "Pt from the precursor alone, if its residues can form solids, and its carbon graphite, with no barrier": [0, 0, 0, 0, 0, 0, 0], "C left in broken ligands by its first dose": [0, 0, 0, 0, 0, 0, 0], "at_275_°C_where_the_cycles_give_no_growth": {"left_on_each_nm2": {"O*": 2.3}}}, "rev-vdW-DF2, if every adsorbate crowds every other": {"50 to 175 °C": "no growth of Pt, with solid C favoured", "200 °C": "self-limited growth, with solid C favoured", "225 to 600 °C": "self-limited growth", "625 to 650 °C": "etching"}}, "one_simulated_cycle": {"about": "Cycle 3 of rev-vdW-DF2's simulation at 325 °C, on each nm². Only the largest amounts are given.", "doses": [{"dose": "Pt(CH3)3Cp", "gases_given_off_less_taken_up": {"H2(g)": 8.7, "Pt(CH3)3Cp(g)": -2.0, "CH4(g)": 0.57, "CpH(g)": 0.084}, "left_after_its_purge": {"CCHCHCHC*": 1.9, "CCHCHC*": 1.5, "C*": 0.05}}, {"dose": "O2", "gases_given_off_less_taken_up": {"O2(g)": -20, "CO2(g)": 15, "H2O(g)": 4.3}, "left_after_its_purge": {"O*": 4.5}}, {"dose": "CH3OH", "gases_given_off_less_taken_up": {"H2(g)": 8800, "CH3OH(g)": -4400, "CO(g)": 4400, "HCHO(g)": 57, "CO2(g)": 2.6, "H2O(g)": 1.9}, "left_after_its_purge": {}}]}, "simulated_window_up_to_400_°C": {"rev-vdW-DF2": "225 to 400 °C", "r²SCAN+rVV10": "350 to 400 °C", "optB88-vdW": "225 to 400 °C", "RPBE": "none", "agreement": "The functionals disagree on whether there is one.", "rev-vdW-DF2, if every adsorbate crowds every other": "225 to 400 °C", "rev-vdW-DF2, if the steps whose tops weren't found have no barrier": "none", "what the precursor's own deposition leaves of each window if its carbon can also become graphite with no barrier": {"rev-vdW-DF2": "225 to 400 °C", "r²SCAN+rVV10": "350 to 400 °C", "optB88-vdW": "225 to 400 °C"}, "caveat": "Within rev-vdW-DF2's window, a long dose of the precursor by itself favours solid C. It might go on decomposing on that solid, which the model can't show, so a real window may end far lower.", "solids_within_a_cycle": "At 325 °C rev-vdW-DF2 favours solid C after Pt(CH3)3Cp, by 0.96 eV an atom; and Pt3O4 after O2, by 0.10 eV an atom; and C after CH3OH, by 0.09 eV an atom. The model keeps such atoms on top, for another dose to remove, so a real film may be less pure, or that solid.", "self-limited growth, without the window's other conditions": {"rev-vdW-DF2": "150 to 400 °C", "r²SCAN+rVV10": "225 to 400 °C", "optB88-vdW": "125 to 400 °C", "RPBE": "none"}}}